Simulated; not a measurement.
{"formula": "BaPbSn2Te4", "space_group": "P2/m", "property": "Bader charges", "method": {"name": "r²SCAN+rVV10, with Bader's analysis of the density", "program": "our DFT code", "known_error": "In our tests on over 100 crystals, our DFT code's and VASP's mean charges of an element differed by 0.01 e in the median, and by about 0.3 e at most, in perchlorates, where our DFT code's match a calculation with all the electrons."}, "notes": ["Sites are numbered by element in the order of the structure's list, and are given only where an element's atoms differ by 0.05 e or more.", "A Bader charge is not an oxidation state: in a salt it's usually smaller, and in an alloy it also counts how the atoms share the space.", "Our own script averages the atoms' charges, and gives any maximum of the density on a bond between two like atoms of a non-metal or metalloid to those atoms.", "The values leave out spin–orbit coupling.", "The remaining notes are on the crystal's structure and ground state.", "The ground state's two gaps alone don't show whether spin–orbit coupling has inverted the bands.", "Without spin–orbit coupling, the gap in r²SCAN+rVV10 of a compound of Pb, Bi or Po can be far wider than the real one, as it is in PbTe and Bi₂Te₃.", "With spin–orbit coupling a gap in r²SCAN+rVV10 is usually too narrow, unless the bands are inverted, so it needn't be nearer the real one than the gap without."], "structure": {"cell": {"a": 8.015, "b": 4.619, "c": 8.076, "beta": 109.22}, "sites": [["Ba", "1a", 0, 0, 0], ["Pb", "1e", 0.5, 0.5, 0], ["Sn", "1f", 0, 0.5, 0.5], ["Sn", "1g", 0.5, 0, 0.5], ["Te", "2m", 0.2536, 0, 0.7359], ["Te", "2n", 0.2642, 0.5, 0.2698]], "relaxed_in": "r²SCAN+rVV10", "starting_structure": "a calculated one from the Alexandria database"}, "values": {"mean_charges_e": {"Ba": 1.35, "Pb": 0.73, "Sn": 0.75, "Te": -0.9}, "charges_of_unlike_sites_e": {"Sn1": 0.72, "Sn2": 0.79, "Te1": -0.85, "Te2": -0.95}, "mean_basin_volumes_Å3": {"Ba": 28.2, "Pb": 29.6, "Sn": 26.4, "Te": 43.0}}, "ground_state": {"method": "r²SCAN+rVV10", "program": "our DFT code", "energy_above_hull_meV_per_atom": 51, "magnetic_order": "none"}, "run_times": {"this_property": ["Our DFT code, r²SCAN+rVV10 single point with Bader charges (8 atoms, 128 k-points): 50 s on 4 vCPUs (Intel Xeon)."]}}